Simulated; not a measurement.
{"formula": "Sr2MgMoO6", "space_group": "C2/m", "property": "electric field gradients and quadrupole couplings", "method": {"name": "r²SCAN", "program": "dft", "known_error": "In our tests on 74 crystals, 83 quadrupole couplings of various elements lay typically 10% from the measured ones, and within 25% four times in five, though small ones can be far off."}, "notes": ["The gradients are for atoms at rest. Vzz is the tensor's principal value of largest size. A coupling is the size of eQVzz/h, for the isotope's tabulated quadrupole moment Q (Stone, IAEA, INDC(NDS)-0833, 2021). A site's number counts its element's sites in the structure's order.", "The remaining notes are on the crystal's structure and ground state.", "A measured crystal that otherwise matches it is reported with a distortion to a lower symmetry, which the calculated one lacks.", "The gap in r²SCAN is typically 20 to 30% too narrow, by our tests."], "structure": {"cell": {"a": 9.658, "b": 5.576, "c": 5.609, "beta": 125.44}, "sites": [["Sr", "4i", 0.2502, 0, 0.7479], ["Mg", "2a", 0, 0, 0], ["Mo", "2d", 0, 0.5, 0.5], ["O", "4i", 0.2593, 0, 0.2112], ["O", "8j", 0.025, 0.2582, 0.2849]], "relaxed_in": "r²SCAN", "starting_structure": "a calculated one from the Alexandria database"}, "values": {"sites": {"Sr": {"Vzz_1e21_V_per_m2": -2.11, "asymmetry": 0.51, "isotope": "87Sr", "quadrupole_coupling_size_MHz": 15.6, "highest_NQR_line_MHz": 2.54}, "Mg": {"Vzz_1e21_V_per_m2": 0.107, "asymmetry": 0.59, "Vzz_axis": "along b", "isotope": "25Mg", "quadrupole_coupling_size_MHz": 0.513, "highest_NQR_line_MHz": 0.145}, "Mo": {"Vzz_1e21_V_per_m2": 0.76, "asymmetry": 0.35, "isotope": "95Mo", "quadrupole_coupling_size_MHz": 0.405, "highest_NQR_line_MHz": 0.119}, "O1": {"Vzz_1e21_V_per_m2": -0.72, "asymmetry": 0.51, "isotope": "17O", "quadrupole_coupling_size_MHz": 0.444, "highest_NQR_line_MHz": 0.127}, "O2": {"Vzz_1e21_V_per_m2": 0.56, "asymmetry": 0.29, "isotope": "17O", "quadrupole_coupling_size_MHz": 0.346, "highest_NQR_line_MHz": 0.102}}}, "ground_state": {"method": "r²SCAN", "program": "dft", "energy_above_hull_meV_per_atom": 0, "magnetic_order": "none"}, "run_times": {"this_property": ["r²SCAN single point with electric field gradients (10 atoms, 300 k-points): 13 s on 4 vCPUs (AMD EPYC)."]}}